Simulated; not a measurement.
{"step": "Ir(CH2CHCH2)(CO)2* → Ir(CH2CHCH2)(CO)* + CO*", "face": "Ir(111)", "about": "Part of a network of reactions for the thermal atomic layer deposition of Ir on itself. The slab was cut from the crystal at rev-vdW-DF2's lattice (a = 3.859 Å), and is 11.1 Å thick, with its lowest 67% of atoms held. In rev-vdW-DF2's tests of this slab with Cl, CO and an adatom, a finer k-mesh than the energies' moved an energy of adsorption by up to 0.02 eV (1.0%), a wider cell (where the site was the same) by 0.05 eV (2.3%), and more held layers by 0.06 eV (2.9%), where the percentages are of those energies' mean size.", "method": "Plane-wave PAW DFT in our DFT code. rev-vdW-DF2 made the structures and vibrations, from starts that learned potentials proposed, and r²SCAN+rVV10, optB88-vdW and RPBE are single points on those structures. optB88-vdW is close kin to rev-vdW-DF2, so their agreement shows little, and RPBE has no dispersion, so it binds large fragments too weakly. A star marks what is adsorbed. Each fragment is alone in its cell on a clean face, where a film that grows is crowded and rough. Energies are electronic, with no zero-point energy unless they say so. The slab is Ir96, with its lowest 64 atoms held, in a cell of 1.03 nm² by 30 Å, with a dipole correction. Its k-mesh is 2×2 shifted for structures and 3×3 shifted for energies, which are extrapolated from a Gaussian smearing of 0.2 eV. Each energy had a search for lower electronic states. rev-vdW-DF2's also tested for a magnet, and the other methods have spin only where it found one. Wavenumbers are with the slab held still, so by the reduced mass the stretch of a bond to one of its atoms is too low, by up to about half where that atom is much the lighter. Reactants and products are each at their lowest found, and apart, from runs that aren't among those timed here. Atoms count as bonded within 1.22 times the sum of their covalent radii plus 0.1 Å, and hollows of different stacking aren't told apart.", "search": "The learned potential PET-MAD began 18 scans and 40 guesses with the bonds half made, and refined the lowest, which it also tried at 24 other places. Another learned potential climbed from 32 copies of the lowest tops. DFT tried 3 of the lowest paths, and a lower one may exist. Moves between sites and conformers are taken to be faster than the step. One calculator jumped between all these structures, which is the likely cause of any warning on its trajectory's energy.", "known_errors": ["Against 15 barriers of small molecules on Ru, Rh, Ir and NiAl, derived from measurements (three are those of functionals that match molecular beams, one of them RPBE), the mean absolute error was 0.41 eV (46% of the mean size) in rev-vdW-DF2, 0.50 (55%) in r²SCAN+rVV10, 0.35 (39%) in optB88-vdW and 0.16 (18%) in RPBE. On average rev-vdW-DF2 put the 7 from the gas 0.56 eV (77%) too low, the 5 splittings on the surface 0.29 eV (31%) too low and the 3 recombinations 0.28 eV (22%) too high. In rev-vdW-DF2, 29 differences between them of over 0.2 eV (0.87 on average) were 58% off, and 86% had the right sign. So rev-vdW-DF2 missed our pass mark (0.2 eV and 25%, with differences under 50% off and 85% right in sign). RPBE met it. Trends between faces are barely tested. No measured case had a halogen, a precursor or a large ligand, or was on Mo or a silicide.", "In all 26 whole reactions that were checked against tabulated enthalpies (of metal halides, carbonyls and RuO₄), all four methods put the way from the gaseous precursor to the film too far uphill, by a mean 1.6 to 1.9 eV a molecule (47% to 57% of the mean size). Their spread doesn't show this error, and how it's shared among the steps is unknown.", "A random 162 steps were searched again on PET-MAD alone, about three times as hard and from another seed. In rev-vdW-DF2 its top was over 0.1 eV lower (about 14% of a typical barrier) in 24, and that much higher in 11. Only 10 of the lower ones were converged saddles that lead to the products, and those were at most 0.5 eV lower.", "As a test of the program alone, VASP made r²SCAN+rVV10 single points on the same structures for 1099 steps of smaller fragments without spin. Its barriers differed from our DFT code's by a mean 0.004 eV (0.6% of their mean size), and by at most 0.03."], "outcome": "The top is a saddle that was converged on DFT's forces, with a negative curvature along its mode. DFT relaxations from its two sides gave the structures before and after it. Those could stop at 0.05 eV/Å, so either may be a shelf and no true minimum.", "top_above_the_reactants_eV": {"rev-vdW-DF2": 0.28, "r²SCAN+rVV10": 0.27, "optB88-vdW": 0.24, "RPBE": 0.19, "range": "0.09 eV, 37% of their mean size (0.04 eV without RPBE)"}, "reaction_energy_eV": {"rev-vdW-DF2": -0.3, "r²SCAN+rVV10": -0.33, "optB88-vdW": -0.31, "RPBE": -0.46, "range": "0.16 eV, 46% of their mean size (0.03 eV without RPBE)", "signs": "agree"}, "rates": {"about": "By transition-state theory, at kT/h over the highest in free energy of the top and the two sides, with no tunnelling, diffusion or count of equivalent paths. Where two fragments meet, a constant is per site, and is to be multiplied by both coverages. The adsorbate's atoms vibrate harmonically on a rigid slab, with imaginary modes and those under 50 cm⁻¹ raised to that, which understates the entropy of what is loosely bound.", "°C": [200, 300, 400], "forward": {"rev-vdW-DF2_zero_point_change_to_the_top_eV": -0.02, "rev-vdW-DF2_prefactor_over_the_top_at_300_°C_per_s": "9.5e+12", "log10_rate_constant_per_s": {"rev-vdW-DF2": [10.2, 10.7, 11.1], "r²SCAN+rVV10": [10.3, 10.8, 11.1], "optB88-vdW": [10.5, 11.0, 11.3], "RPBE": [11.1, 11.5, 11.7], "range": [0.9, 0.8, 0.6], "range_without_RPBE": [0.3, 0.3, 0.2]}}, "backward": {"rev-vdW-DF2_zero_point_change_to_the_top_eV": -0.02, "rev-vdW-DF2_prefactor_over_the_top_at_300_°C_per_s": "2.2e+12", "log10_rate_constant_per_s": {"rev-vdW-DF2": [6.4, 7.5, 8.2], "r²SCAN+rVV10": [6.1, 7.2, 8.0], "optB88-vdW": [6.6, 7.6, 8.3], "RPBE": [5.6, 6.8, 7.6], "range": [1.0, 0.8, 0.7], "range_without_RPBE": [0.5, 0.4, 0.3]}}}, "in_rev-vdW-DF2": {"apart": {"Ir(CH2CHCH2)(CO)2*": "Ir to 3 Ir; C to 1 Ir (×2)", "Ir(CH2CHCH2)(CO)*": "Ir to 3 Ir; C to 1 Ir", "CO*": "C to 1 Ir"}, "along_the_path": {"before": {"eV_against_the_top_on_the_structures_mesh": -0.29, "parting_Ir1–C10_Å": 2.13, "bonded": "Ir to 3 Ir; C to 1 Ir (×2)"}, "top": {"eV_against_the_top_on_the_structures_mesh": 0.0, "parting_Ir1–C10_Å": 3.12, "bonded": "Ir to 3 Ir; C to 1 Ir (×2)"}, "after": {"eV_against_the_top_on_the_structures_mesh": -0.47, "parting_Ir1–C10_Å": 3.59, "bonded": "Ir to 3 Ir; C to 1 Ir (×2)"}}, "at_the_top": {"bonds_to_the_slab_Å": {"Ir1–Ir(s)": [2.51, 2.68, 3.02], "C10–Ir(s)": [1.84], "C12–Ir(s)": [1.97]}, "own_bonds_Å": {"Ir1–C2": 2.14, "Ir1–C5": 2.13, "C2–C5": 1.43, "Ir1–C7": 2.15, "C5–C7": 1.42, "C10–O11": 1.16, "Ir1–C12": 2.03, "C12–O13": 1.19}, "bader_charge_e": -0.05, "bader_charges_e": {"Ir1": 0.34, "C2": -0.1, "C5": -0.08, "C7": -0.11, "C10": 0.94, "O11": -1.11, "C12": 0.81, "O13": -1.08}, "work_function_eV": {"clean": 5.75, "with_it": 4.96}, "d_band_centre_of_the_bonded_atoms_when_clean_eV": -2.13, "largest_move_of_a_slab_atom_Å": 0.3, "wavenumbers_cm-1": "49i 36 54 61 64 83 104 110 141 215 343 386 391 410 416 431 443 446 498 526 733 770 889 924 938 969 997 1182 1193 1372 1440 1453 1782 1964 3013 3018 3043 3107 3110", "structure_Å": "Ir1 0.00 0.00 2.20; C2 -1.55 -0.57 3.55; H3 -1.07 -1.27 4.25; H4 -2.50 -0.90 3.13; C5 -1.31 0.84 3.66; H6 -2.03 1.55 3.23; C7 0.02 1.26 3.95; H8 0.64 0.72 4.66; H9 0.28 2.31 3.80; C10 2.85 1.26 2.09; O11 3.16 1.38 3.21; C12 1.12 -1.68 2.13; O13 1.47 -2.36 3.04; Ir(s) -1.66 -1.29 0.03; Ir(s) 1.12 -1.35 0.19; Ir(s) -0.32 1.13 -0.02; Ir(s) 2.48 1.11 0.30"}}, "run_times": ["a search for a fragment's poses with the learned potential PET-MAD (109 atoms): 1,155 s on 16 vCPUs (AMD EPYC).", "a search for a step's saddles with the learned potential PET-MAD (109 atoms): 799 s on 16 vCPUs (AMD EPYC).", "rev-vdW-DF2 search for a saddle and its ends in our DFT code, with the learned potential PET-MAD choosing the steps (109 atoms): 1,976 s on 16 vCPUs (AMD EPYC).", "rev-vdW-DF2 relaxation of a slab in our DFT code (96 atoms): 58 s on 16 vCPUs (AMD EPYC).", "rev-vdW-DF2 single point on a slab in our DFT code, with a search for lower electronic states, 3 runs (96 to 109 atoms): 37 to 855 s each on 16 vCPUs (AMD EPYC).", "r²SCAN+rVV10 single point on a slab in our DFT code, with a search for lower electronic states, 2 runs (96 to 109 atoms): 275 to 276 s each on 16 vCPUs (AMD EPYC).", "optB88-vdW single point on a slab in our DFT code, with a search for lower electronic states, 2 runs (96 to 109 atoms): 70 to 145 s each on 16 vCPUs (AMD EPYC).", "RPBE single point on a slab in our DFT code, with a search for lower electronic states, 2 runs (96 to 109 atoms): 52 to 65 s each on 16 vCPUs (AMD EPYC).", "searches for saddles and their ends with a learned potential, and not DFT (109 atoms): 20 s on one shared H100.", "rev-vdW-DF2 force constants of an adsorbate by finite differences in our DFT code, 3 runs (109 atoms): 527 to 985 s each on 16 vCPUs (AMD EPYC)."]}